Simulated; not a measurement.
{"formula": "SmNiGe3", "space_group": "Cmmm", "property": "phonon-limited electrical resistivity", "method": {"name": "Harmonic phonons and their coupling to the electrons by linear response in r²SCAN, without spin–orbit coupling, and then the Boltzmann equation, whose result our own script scales to the converged plasma energy", "program": "our DFT code", "known_error": "In our tests it gave 0.35 to 1.6 times the measured resistivities of 37 compounds, and typically 0.85 times, but no crystal in those tests has 4f moments."}, "notes": ["The mesh of phonons stands for a supercell 12 Å wide. The electrons' smearing of 0.4 eV, with which the phonons were calculated, can hide a weak charge-density wave. For the sums over the Fermi surface, the phonons and their coupling were interpolated onto a much denser mesh.", "The resistivity that is given without an axis is the inverse of the conductivity's mean over directions, the mean free path is a mean too, and the plasma energy a root mean square.", "The 4f moments of Sm, which would scatter the carriers too, are left out.", "In our tests on 20 superconductors, λ in r²SCAN was typically 1.5 times the value inferred from experiment.", "The remaining notes are on the crystal's structure and ground state.", "Sm is calculated as trivalent, with its 4f electrons held in the core, so their moment and levels are left out. Its PAW file is pslibrary's, regenerated with an added f projector that was set by agreement with VASP."], "caution": "Some of these results are doubtful; see the notes after them.", "structure": {"cell": {"a": 4.104, "b": 21.598, "c": 4.127}, "sites": [["Sm", "4i", 0, 0.1683, 0], ["Ni", "4j", 0, 0.3909, 0.5], ["Ge", "4i", 0, 0.4431, 0], ["Ge", "4j", 0, 0.057, 0.5], ["Ge", "4j", 0, 0.2839, 0.5]], "relaxed_in": "r²SCAN", "starting_structure": "a calculated one from the Materials Project"}, "values": {"resistivity_300K_microohm_cm": 30, "resistivity_by_axis_300K_microohm_cm": {"a": 21, "b": 86, "c": 24}, "resistivity_rise_300K_percent_per_K": 0.35, "resistivity_77K_microohm_cm": 5.4, "resistivity_of_8nm_wire_along_best_of_three_axes_300K_microohm_cm": 38, "current_weighted_mean_free_path_300K_nm": 8.0, "drude_lifetime_300K_fs": 10, "electronic_thermal_conductivity_by_wiedemann_franz_300K_W_per_m_K": 25, "plasma_energy_eV": 4.0, "plasma_energy_by_axis_eV": {"a": 4.8, "b": 2.5, "c": 4.5}, "root_mean_square_fermi_speed_1e6_m_per_s": 0.68, "states_of_both_spins_at_fermi_level_per_eV_per_atom": 0.24, "electron_phonon_coupling_lambda": 0.43, "transport_electron_phonon_coupling": 0.44, "phonon_energy_below_which_half_of_the_transport_coupling_lies_meV": 13, "phonon_energy_below_which_half_of_the_resistivity_at_77K_lies_meV": 12}, "ground_state": {"method": "r²SCAN", "program": "our DFT code", "energy_above_hull_meV_per_atom": 0, "magnetic_order_without_4f_moments": "none"}, "notes_on_the_results": {"notes": ["In μΩ cm, the resistivity is 1207 times the transport coupling, λ_tr, over the square of the plasma energy in eV, times 0.97 for how fully 300 K excites the phonons, and times 0.95 for the rest: the current favours the states that scatter least, and the bands change within kT of the Fermi level. The rise with temperature and the value at 77 K are by Ziman's formula, which at 77 K lay 10 to 80% above the full Boltzmann equation in our tests.", "The wire is a square one along a, the best of three directions at right angles, whose walls scatter every electron diffusely. Wires in other directions may differ: in our two tests on cubic metals, they gave up to 7% more in NiAl, and about twice as much in ReO₃.", "The mean free path isn't scaled to the converged plasma energy, and its convergence with the mesh for the Fermi surface wasn't checked. With an eighth of the points on the mesh for the Fermi surface, the resistivity comes out 2% lower, and changes by up to 4% along single directions, and the wire's differs by 2%. The full mesh's density of states is within 3% of the converged one. The phonons' own mesh wasn't refined. The phonons were calculated directly at none of the wavevectors that would double the primitive cell, so an instability there could be missed."]}, "run_times": {"this_property": ["Our DFT code, r²SCAN single point, 2 runs (10 atoms): 6 s (60 k-points) and 15 s (480 k-points) on 4 vCPUs (AMD EPYC 9R45).", "Our DFT code, r²SCAN relaxation (10 atoms, 243 k-points, 3 steps): 27 s on 4 vCPUs (Intel Xeon).", "Our DFT code, r²SCAN DFPT electron–phonon coupling with its ground state, Boltzmann resistivity and Eliashberg equations (10 atoms, 243 k-points, 9-point q-mesh, 4,608-point fine k- and q-mesh): 37 min on 60 vCPUs (Intel Xeon).", "Together these used 37 vCPU-hours."]}}